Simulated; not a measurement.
{"formula": "GeS2", "space_group": "P4_2/nmc", "property": "point defect", "of": {"defect": "S vacancy"}, "method": {"name": "DD-RSH-CAM supercell at one k-point, with the atoms held where r²SCAN+rVV10 left them after a search in PBEsol, and corrected for its size", "program": "VASP 6.6.1, with our DFT code for the band gap and the permittivities, and pydefect 0.10.1 for the correction", "known_error": "Seven anion vacancies' levels were 0.2 eV from measured ones on average."}, "notes": ["Charges from +2 to −2 were calculated, in a supercell of 48 atoms whose images lie 9.8 Å apart. There, at one mean-value k-point, away from Γ, VASP relaxed twelve defect structures with PBEsol, and then, with r²SCAN+rVV10, the best at each charge that the defect held. A relaxation stops, often at its first step in the second functional, once it is predicted to gain under 4 meV more in the first or 8 meV in the second, and that gain is counted. One that runs out of steps may have up to 50 meV left. The size correction (after Kumagai and Oba) uses a static permittivity of 5.2 to 10.1 by axis.", "The remaining notes are on the crystal's structure and ground state.", "A real form can lie above another if it is made at high pressure or temperature. DFT can also misrank two forms, as r²SCAN puts rutile above anatase, and hcp Co above bcc.", "The gap in r²SCAN+rVV10 is typically 20 to 30% too narrow, by our tests."], "caution": "Some of these results are doubtful; see the notes after them.", "values": {"host_band_gap_eV": 2.81, "stable_charges": [0, -1, -2], "transition_levels": [{"charges": "0/-1", "above_valence_band_eV": 1.9, "below_conduction_band_eV": 0.91}, {"charges": "-1/-2", "above_valence_band_eV": 2.65, "below_conduction_band_eV": 0.16}]}, "structure": {"origin_choice": 2, "cell": {"a": 3.476, "c": 11.006}, "sites": [["Ge", "2a", 0.75, 0.25, 0.75], ["S", "4d", 0.25, 0.25, 0.1221]], "relaxed_in": "r²SCAN+rVV10", "starting_structure": "a calculated one from the Materials Project"}, "ground_state": {"method": "r²SCAN+rVV10", "program": "our DFT code", "energy_above_hull_meV_per_atom": 26, "magnetic_order": "none"}, "notes_on_the_results": {"notes": ["VASP then ran DD-RSH-CAM on three of the defect's structures and on the perfect cell, with the atoms held. Those are the states that were stable in r²SCAN or might become so, and the hybrid hasn't tested any other charge. The valence-band top is the perfect cell's highest level, moved by r²SCAN's step from its k-point to the true top, and the gap of 2.8 eV is DD-RSH-CAM's by our DFT code. DD-RSH-CAM's share of exact exchange falls from 100% at short range to 18% at long range, which is the inverse of the crystal's electronic permittivity, and is half way between at 0.4 Å.", "As the Fermi level rises through the gap, the defect's charge goes from 0 to −1, then −2. (0/−1) lies 1.90 eV above the valence-band top and 0.91 eV below the conduction-band bottom. (−1/−2) lies 2.65 eV above the valence-band top and 0.16 eV below the conduction-band bottom. No positive state was found to be stable in the gap.", "Counting from the valence-band top, the study from r²SCAN+rVV10's energies, in HSE06's gap of 2.3 eV, has (0/−1) at 1.57 eV. That puts (0/−1) 0.69 eV below HSE06's conduction-band bottom.", "At a charge of 0, its 2 nearest Ge (at first 2.24 Å away) move about 0.2 Å inwards. At a charge of −1, with one unpaired electron and 69% of the atoms' spin on two Ge and two S, its 2 nearest Ge (at first 2.24 Å away) move about 0.25 Å inwards. At a charge of −2, its 2 nearest Ge (at first 2.24 Å away) move about 0.35 Å inwards.", "That near the conduction-band bottom, and at so high a charge, (−1/−2) may not lie in the gap at all, given the error of the correction for the cell's size.", "The remaining notes are on the crystal's structure and ground state.", "The crystal lies 26 meV per atom above another structure of this formula, a measured one (COD 1528803) in space group I-42d, whose strongest bonds, judged by their lengths, form a three-dimensional network."]}, "run_times": {"this_property": ["Our DFT code, r²SCAN DFPT permittivity and Born charges with their ground state (6 atoms, 128 k-points, 432-point k-mesh for the density and further k-points of its own for the field's response): 62 s on 4 vCPUs (AMD EPYC).", "Our DFT code, RPA@r²SCAN dielectric matrix at one q-point with its ground state (6 atoms, 9 k-points, 1,194 empty bands, 150 eV screening cutoff): 12 s on 16 vCPUs (AMD EPYC).", "Our DFT code, DD-RSH-CAM single point (6 atoms, 98 k-points): 19 s on 16 vCPUs (AMD EPYC).", "Our DFT code, DD-RSH-CAM's screened stand-in single point with band energies (6 atoms, 98 k-points, bands at 4 k-points): 32 s on 16 vCPUs (AMD EPYC).", "Our DFT code, r²SCAN single point, 2 runs (6 atoms): 6 s (64 k-points) and 7 s (288 k-points) on 4 vCPUs (AMD EPYC).", "Our DFT code, r²SCAN single point with band energies, 2 runs (6 atoms, 64 k-points): 7 s (bands at 21 k-points) and 8 s (bands at 67 k-points) on 4 vCPUs (AMD EPYC).", "Our DFT code, HSE06 single point with band energies (6 atoms, 98 k-points, bands at 4 k-points): 30 s on 16 vCPUs (AMD EPYC).", "Our DFT code, r²SCAN single point with band energies (6 atoms, 144 k-points, bands at 4 k-points): 6 s on 4 vCPUs (AMD EPYC).", "Our DFT code, r²SCAN DFPT Γ-point phonons, permittivity and Born charges with their ground state (6 atoms, 128 k-points, 432-point k-mesh for the density and further k-points of its own for the field's response): 29 s on 16 vCPUs (AMD EPYC).", "pydefect, finite-size charge corrections, 13 runs: 2 to 3 s each on 4 vCPUs, summing to 30 s.", "Its runs, timed or not, include those on the perfect crystal, and the semilocal search for the defect's structures."]}}